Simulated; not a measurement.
{"formula": "C7H5KOS", "space_group": "C2/c", "property": "phonon spectrum", "method": {"name": "harmonic phonons by finite displacements in r²SCAN+rVV10", "program": "The DFT code for the forces and phonopy 4.13 for the interpolation, with our own scripts for the force constants and sums", "known_error": "In our tests of r²SCAN on insulators without moments, the highest optical frequency at Γ, without any longitudinal shift, was typically 1.3% from the measured one (91 crystals) and the entropy at 298 K 1.2% (62), with nine in ten within about 6 and 4%, but one soft polar mode was 30% too low."}, "notes": ["The force constants are from frozen waves at 6 distinct wavevectors, on a superlattice that is at least 8 Å across.", "The LO–TO splitting is from Born charges and ε∞ found by perturbation theory with r²SCAN.", "The sums over the modes are given whether or not the crystal survives to each temperature, and leave out anharmonicity and thermal expansion.", "An instability between the calculated wavevectors could be missed, as could a weak one to a uniform strain.", "The Debye temperature is that of a Debye spectrum with the same mean frequency, and can lie far from the usual one, which rests on the sound waves.", "The dispersion's lines are in the reciprocal axes of the conventional cell, and run from Γ up to the wave that doubles the primitive cell. A point with * is interpolated, which is least sure for the lowest branches, and can make a real mode imaginary. At ζ = 0 the longitudinal modes have their shift for that direction. On a superlattice under 10 Å across, a low mode with * can be off by half or more, as one was in our test of HfVGe. Only the lowest and the highest modes are listed, and … stands for the rest.", "Wavevectors q are in the reciprocal axes of the conventional cell.", "The remaining notes are on the crystal's structure and ground state.", "The gap in r²SCAN+rVV10 is typically 20 to 30% too narrow, by our tests."], "caution": "Some of these results are doubtful; see the notes after them.", "values": {"has_imaginary_modes": null, "highest_frequency_cm-1": 3190, "optical_frequencies_at_gamma_cm-1": [35, 37, 39, 44, 44, 53, 59, 60, 61, 63, 68, 72, 76, 77, 80, 82, 87, 92, 94, 103, 105, 106, 111, 115, 116, 120, 126, 127, 128, 136, 147, 151, 155, 159, 163, 164, 167, 195, 195, 200, 202, 219, 221, 221, 224, 347, 347, 348, 352, 412, 413, 418, 418, 434, 434, 436, 440, 463, 463, 464, 466, 547, 548, 549, 550, 628, 628, 629, 629, 659, 662, 663, 664, 703, 710, 711, 711, 712, 712, 715, 715, 790, 791, 792, 792, 863, 865, 877, 880, 953, 953, 954, 958, 959, 962, 966, 966, 1000, 1001, 1002, 1005, 1013, 1014, 1015, 1017, 1018, 1020, 1021, 1021, 1042, 1042, 1044, 1045, 1097, 1098, 1098, 1102, 1167, 1170, 1170, 1174, 1175, 1179, 1181, 1181, 1213, 1220, 1222, 1223, 1319, 1321, 1322, 1325, 1371, 1371, 1372, 1372, 1465, 1466, 1466, 1470, 1505, 1507, 1508, 1508, 1534, 1540, 1542, 1563, 1611, 1612, 1613, 1614, 1624, 1624, 1625, 1627, 3141, 3142, 3142, 3142, 3154, 3154, 3155, 3156, 3164, 3165, 3166, 3166, 3179, 3179, 3179, 3179, 3189, 3189, 3189, 3189], "frequencies_at_zone_boundary_cm-1": {"q = (1, 0, 0)": [14, 15, 26, 29, 35, 45, 47, 52, 52, 53, 54, 60, 61, 68, 74, 75, 76, 76, 80, 90, 91, 96, 104, 106, 106, 110, 112, 120, 122, 126, 126, 130, 134, 147, 156, 158, 160, 162, 165, 166, 194, 196, 201, 201, 219, 221, 221, 225, 346, 348, 350, 353, 412, 413, 418, 418, 434, 435, 435, 441, 463, 463, 464, 466, 547, 548, 549, 551, 628, 628, 629, 629, 659, 661, 662, 665, 703, 710, 710, 711, 713, 714, 715, 715, 789, 791, 792, 794, 863, 865, 877, 880, 952, 955, 958, 959, 962, 964, 966, 967, 1000, 1001, 1002, 1005, 1013, 1014, 1015, 1017, 1018, 1020, 1021, 1021, 1042, 1043, 1044, 1045, 1097, 1098, 1098, 1102, 1167, 1170, 1172, 1174, 1176, 1178, 1181, 1182, 1218, 1222, 1223, 1223, 1319, 1321, 1322, 1325, 1371, 1371, 1372, 1372, 1465, 1466, 1466, 1470, 1505, 1507, 1508, 1509, 1534, 1540, 1542, 1563, 1611, 1612, 1612, 1617, 1624, 1625, 1625, 1627, 3141, 3142, 3142, 3142, 3154, 3154, 3155, 3156, 3165, 3165, 3166, 3166, 3179, 3179, 3179, 3179, 3189, 3189, 3189, 3189], "q = (0, 0, 1/2)": [26, 26, 28, 28, 37, 37, 46, 46, 56, 56, 59, 59, 63, 63, 73, 73, 80, 80, 87, 87, 93, 93, 102, 102, 110, 110, 116, 116, 121, 121, 124, 124, 144, 144, 158, 158, 161, 161, 168, 168, 197, 197, 199, 199, 220, 220, 223, 223, 347, 347, 350, 350, 415, 415, 416, 416, 434, 434, 438, 438, 463, 463, 466, 466, 548, 548, 549, 549, 628, 628, 629, 629, 660, 660, 664, 664, 706, 706, 712, 712, 713, 713, 714, 714, 790, 790, 792, 792, 870, 870, 873, 873, 952, 952, 957, 957, 962, 962, 965, 965, 1000, 1000, 1003, 1003, 1013, 1013, 1017, 1017, 1018, 1018, 1021, 1021, 1043, 1043, 1044, 1044, 1098, 1098, 1100, 1100, 1168, 1168, 1172, 1172, 1177, 1177, 1180, 1180, 1217, 1217, 1222, 1222, 1321, 1321, 1323, 1323, 1372, 1372, 1372, 1372, 1465, 1465, 1468, 1468, 1506, 1506, 1508, 1508, 1538, 1538, 1563, 1563, 1612, 1612, 1613, 1613, 1624, 1624, 1625, 1625, 3142, 3142, 3142, 3142, 3155, 3155, 3155, 3155, 3165, 3165, 3165, 3165, 3179, 3179, 3179, 3179, 3189, 3189, 3189, 3189], "q = (1, 0, 1/2)": [27, 27, 36, 36, 38, 38, 44, 44, 52, 52, 58, 58, 67, 67, 71, 71, 80, 80, 86, 86, 94, 94, 101, 101, 111, 111, 116, 116, 118, 118, 125, 125, 144, 144, 157, 157, 163, 163, 168, 168, 198, 198, 198, 198, 219, 219, 223, 223, 347, 347, 350, 350, 415, 415, 416, 416, 434, 434, 438, 438, 463, 463, 466, 466, 548, 548, 549, 549, 628, 628, 629, 629, 660, 660, 664, 664, 706, 706, 711, 711, 713, 713, 714, 714, 790, 790, 793, 793, 870, 870, 873, 873, 954, 954, 957, 957, 962, 962, 965, 965, 1000, 1000, 1003, 1003, 1013, 1013, 1017, 1017, 1019, 1019, 1021, 1021, 1043, 1043, 1044, 1044, 1098, 1098, 1100, 1100, 1168, 1168, 1173, 1173, 1176, 1176, 1181, 1181, 1217, 1217, 1223, 1223, 1321, 1321, 1323, 1323, 1372, 1372, 1372, 1372, 1465, 1465, 1468, 1468, 1507, 1507, 1508, 1508, 1540, 1540, 1557, 1557, 1611, 1611, 1615, 1615, 1625, 1625, 1625, 1625, 3142, 3142, 3142, 3142, 3155, 3155, 3155, 3155, 3165, 3165, 3165, 3165, 3179, 3179, 3179, 3179, 3189, 3189, 3189, 3189], "q = (1/2, 1/2, 0)": [37, 38, 45, 46, 55, 57, 63, 64, 65, 66, 67, 75, 80, 82, 84, 86, 86, 92, 93, 96, 100, 107, 110, 111, 111, 112, 113, 114, 125, 129, 130, 132, 150, 159, 161, 161, 163, 166, 171, 172, 197, 201, 207, 208, 219, 220, 220, 224, 347, 348, 348, 350, 416, 416, 418, 418, 436, 436, 438, 438, 462, 463, 463, 464, 546, 548, 548, 548, 627, 627, 628, 628, 663, 664, 667, 667, 710, 710, 711, 711, 713, 714, 716, 716, 792, 792, 797, 798, 872, 872, 874, 874, 945, 947, 950, 951, 962, 962, 963, 963, 1003, 1003, 1003, 1003, 1015, 1015, 1016, 1016, 1018, 1018, 1019, 1019, 1042, 1042, 1043, 1043, 1097, 1097, 1100, 1100, 1168, 1169, 1170, 1170, 1172, 1172, 1178, 1179, 1215, 1215, 1219, 1219, 1320, 1320, 1323, 1323, 1372, 1372, 1372, 1372, 1466, 1466, 1468, 1468, 1506, 1506, 1508, 1508, 1530, 1530, 1532, 1540, 1611, 1611, 1612, 1612, 1624, 1624, 1624, 1624, 3142, 3142, 3143, 3143, 3154, 3154, 3155, 3156, 3164, 3164, 3166, 3166, 3179, 3179, 3179, 3179, 3189, 3189, 3190, 3190], "q = (1/2, 1/2, 1/2)": [39, 43, 46, 49, 49, 55, 60, 65, 67, 67, 75, 75, 80, 82, 83, 86, 87, 90, 96, 97, 101, 102, 108, 109, 112, 112, 113, 114, 128, 128, 130, 130, 155, 155, 160, 162, 164, 165, 170, 170, 202, 202, 205, 205, 220, 220, 223, 223, 347, 348, 348, 349, 416, 416, 418, 418, 435, 436, 437, 438, 462, 463, 463, 464, 547, 547, 548, 548, 627, 627, 628, 628, 663, 663, 667, 667, 709, 710, 711, 711, 712, 713, 716, 716, 792, 793, 797, 798, 873, 873, 874, 874, 946, 947, 950, 951, 962, 962, 963, 963, 1003, 1003, 1003, 1003, 1015, 1015, 1016, 1016, 1018, 1018, 1019, 1019, 1043, 1043, 1043, 1043, 1098, 1098, 1099, 1099, 1169, 1170, 1170, 1171, 1175, 1175, 1175, 1175, 1215, 1216, 1218, 1220, 1321, 1321, 1323, 1323, 1372, 1372, 1372, 1372, 1466, 1466, 1468, 1468, 1506, 1506, 1508, 1508, 1530, 1530, 1536, 1536, 1610, 1611, 1612, 1612, 1624, 1624, 1625, 1625, 3142, 3142, 3143, 3143, 3154, 3154, 3155, 3155, 3164, 3164, 3166, 3166, 3179, 3179, 3179, 3179, 3189, 3189, 3190, 3190]}, "dispersion_cm-1": {"(ζ, 0, 0)": {"ζ = 0": [0, 0, 0, 35, 37, 39, 44, 44, 53, 59, 60, 61, 63, 68, 72, 76, 77, 80, "…", 3166, 3179, 3179, 3179, 3179, 3189, 3189, 3189, 3189], "ζ = 1/2*": [9, 10, 22, 30, 34, 42, 45, 49, 53, 57, 58, 60, 63, 67, 73, "…", 3166, 3179, 3179, 3179, 3179, 3189, 3189, 3189, 3189], "ζ = 1": [14, 15, 26, 29, 35, 45, 47, 52, 52, 53, 54, 60, 61, 68, 74, "…", 3179, 3179, 3179, 3179, 3189, 3189, 3189, 3189]}, "(0, ζ, 0)": {"ζ = 0": [0, 0, 0, 35, 37, 39, 44, 44, 53, 59, 60, 61, 63, 68, 72, 76, 77, "…", 3179, 3179, 3179, 3189, 3189, 3189, 3189], "ζ = 1/2*": [37, 38, 45, 46, 55, 58, 63, 64, 65, 66, 67, 75, 79, 83, 84, "…", 3166, 3166, 3179, 3179, 3179, 3179, 3189, 3189, 3190, 3190], "ζ = 1": [14, 14, 26, 29, 35, 45, 47, 52, 52, 53, 54, 60, 61, 68, 74, "…", 3179, 3179, 3179, 3179, 3189, 3189, 3189, 3189]}, "(0, 0, ζ)": {"ζ = 0": [0, 0, 0, 35, 37, 39, 44, 44, 53, 59, 60, 61, 63, 68, 72, 76, 77, "…", 3166, 3179, 3179, 3179, 3179, 3189, 3189, 3189, 3189], "ζ = 1/4*": [14, 14, 27, 34, 38, 40, 40, 44, 53, 55, 58, 60, 65, 71, 74, "…", 3179, 3179, 3179, 3189, 3189, 3189, 3189], "ζ = 1/2": [26, 26, 28, 28, 37, 37, 46, 46, 56, 56, 59, 59, 63, 63, 73, 73, 80, 80, 87, 87, 93, 93, 102, 102, 110, 110, 116, 116, 121, 121, "…", 3165, 3165, 3179, 3179, 3179, 3179, 3189, 3189, 3189, 3189]}}, "density_of_states": {"bin_width_cm-1": 200, "percent_of_modes": [23, 6, 9, 11, 7, 16, 7, 7, 4, 0, 0, 0, 0, 0, 0, 11]}, "mean_frequency_cm-1": 998, "mean_frequency_by_element_cm-1": {"K": 118, "H": 1651, "C": 840, "O": 487, "S": 233}, "debye_temperature_of_the_mean_frequency_K": 1915, "widest_gap_cm-1": 1514, "branch_groups": [{"branches": 40, "range_cm-1": [0, 172], "kinetic_energy_percent": {"C": 43, "K": 27, "S": 17}}, {"branches": 4, "range_cm-1": [194, 208], "kinetic_energy_percent": {"O": 44, "C": 24, "K": 22}}, {"branches": 4, "range_cm-1": [219, 225], "kinetic_energy_percent": {"S": 39, "C": 35, "O": 14}}, {"branches": 4, "range_cm-1": [346, 353], "kinetic_energy_percent": {"C": 47, "S": 26, "O": 20}}, {"branches": 4, "range_cm-1": [412, 419], "kinetic_energy_percent": {"C": 72, "H": 27}}, {"branches": 4, "range_cm-1": [433, 441], "kinetic_energy_percent": {"C": 74, "H": 18}}, {"branches": 4, "range_cm-1": [462, 466], "kinetic_energy_percent": {"O": 41, "C": 35, "S": 19}}, {"branches": 4, "range_cm-1": [545, 551], "kinetic_energy_percent": {"C": 37, "O": 37, "S": 24}}, {"branches": 4, "range_cm-1": [627, 629], "kinetic_energy_percent": {"C": 91}}, {"branches": 4, "range_cm-1": [659, 667], "kinetic_energy_percent": {"C": 78, "H": 15}}, {"branches": 8, "range_cm-1": [703, 717], "kinetic_energy_percent": {"C": 61, "H": 29}}, {"branches": 4, "range_cm-1": [789, 798], "kinetic_energy_percent": {"C": 56, "H": 42}}, {"branches": 4, "range_cm-1": [863, 881], "kinetic_energy_percent": {"H": 79, "C": 21}}, {"branches": 8, "range_cm-1": [945, 968], "kinetic_energy_percent": {"C": 58, "H": 38}}, {"branches": 4, "range_cm-1": [1000, 1005], "kinetic_energy_percent": {"H": 73, "C": 27}}, {"branches": 8, "range_cm-1": [1013, 1021], "kinetic_energy_percent": {"C": 56, "H": 44}}, {"branches": 4, "range_cm-1": [1042, 1045], "kinetic_energy_percent": {"C": 55, "H": 45}}, {"branches": 4, "range_cm-1": [1096, 1102], "kinetic_energy_percent": {"H": 65, "C": 35}}, {"branches": 8, "range_cm-1": [1167, 1182], "kinetic_energy_percent": {"H": 81, "C": 19}}, {"branches": 4, "range_cm-1": [1213, 1225], "kinetic_energy_percent": {"C": 68, "H": 31}}, {"branches": 4, "range_cm-1": [1319, 1325], "kinetic_energy_percent": {"H": 68, "C": 31}}, {"branches": 4, "range_cm-1": [1371, 1372], "kinetic_energy_percent": {"C": 95}}, {"branches": 4, "range_cm-1": [1465, 1470], "kinetic_energy_percent": {"C": 58, "H": 40}}, {"branches": 4, "range_cm-1": [1505, 1509], "kinetic_energy_percent": {"C": 59, "H": 41}}, {"branches": 4, "range_cm-1": [1529, 1564], "kinetic_energy_percent": {"C": 63, "O": 34}}, {"branches": 4, "range_cm-1": [1610, 1617], "kinetic_energy_percent": {"C": 89}}, {"branches": 4, "range_cm-1": [1624, 1627], "kinetic_energy_percent": {"C": 90}}, {"branches": 4, "range_cm-1": [3141, 3143], "kinetic_energy_percent": {"H": 92}}, {"branches": 4, "range_cm-1": [3153, 3156], "kinetic_energy_percent": {"H": 92}}, {"branches": 4, "range_cm-1": [3164, 3166], "kinetic_energy_percent": {"H": 92}}, {"branches": 4, "range_cm-1": [3179, 3179], "kinetic_energy_percent": {"H": 92}}, {"branches": 4, "range_cm-1": [3189, 3190], "kinetic_energy_percent": {"H": 92}}], "zero_point_energy_meV_per_atom": 185.7, "vibrational_free_energy_meV_per_atom": {"50 K": 185, "100 K": 183, "200 K": 176, "298 K": 164, "600 K": 106, "1000 K": -9}, "vibrational_entropy_J_per_K_mol_atoms": {"50 K": 2.1, "100 K": 5.0, "200 K": 9.7, "298 K": 13.4, "600 K": 22.9, "1000 K": 32.4}, "isochoric_heat_capacity_J_per_K_mol_atoms": {"50 K": 3.2, "100 K": 5.4, "200 K": 8.2, "298 K": 10.7, "600 K": 16.6, "1000 K": 20.2}, "isochoric_specific_heat_at_298_K_J_per_g_K": 0.912, "mean_on_site_force_constant_N_per_m": {"K": 38, "H": 227, "C": 765, "O": 418, "S": 177}, "rms_displacement_along_one_axis_at_298_K_Å": null, "rms_displacement_along_one_axis_at_0_K_Å": null, "rms_displacement_by_axis_at_298_K_Å": null}, "structure": {"cell": {"a": 30.821, "b": 4.013, "c": 11.699, "beta": 98.32}, "sites": [["K", "8f", 0.0409, 0.1399, 0.1361], ["H", "8f", 0.1144, 0.4316, 0.7409], ["H", "8f", 0.1514, 0.0906, 0.5675], ["H", "8f", 0.1844, 0.4027, 0.1803], ["H", "8f", 0.2228, 0.0669, 1.0094], ["H", "8f", 0.2395, 0.087, 0.3149], ["C", "8f", 0.0861, 0.4291, 0.4501], ["C", "8f", 0.1281, 0.3371, 0.4079], ["C", "8f", 0.1377, 0.4236, 0.2989], ["C", "8f", 0.1592, 0.1586, 0.4831], ["C", "8f", 0.1775, 0.3322, 0.2654], ["C", "8f", 0.199, 0.0702, 0.45], ["C", "8f", 0.2083, 0.1563, 0.3409], ["O", "8f", 0.0819, 0.3536, 0.551], ["S", "8f", 0.0451, 0.3681, 0.8594]], "relaxed_in": "r²SCAN+rVV10", "starting_structure": "a measured one from the Crystallography Open Database"}, "ground_state": {"method": "r²SCAN+rVV10", "program": "dft", "energy_above_hull_meV_per_atom": 159, "magnetic_order": "none"}, "notes_on_the_results": {"notes": ["The mode of 14 cm⁻¹ at the zone-boundary point q = (1, 0, 0) is within the calculation's noise of zero, and so might be imaginary.", "The optical frequencies at Γ are without the shift of the longitudinal modes, which takes none above the highest.", "The zone's boundary is listed only where a wave doubles the cell. The softest mode there has 39% of its kinetic energy on C, 26% on K, 22% on S and 10% on O, and moves the atoms mostly along c.", "A mode at Γ or on the zone's boundary is too soft, beside the calculation's noise, to be sure of its frequency or that it's real, so the displacements are unsettled and may be far off, and the sums at 50 to 200 K are less sure than the rest.", "The remaining notes are on the crystal's structure and ground state.", "Its volume ends 5% smaller than in the measured structure from which it began. The calculation leaves out thermal and zero-point expansion."]}, "run_times": {"this_property": ["r²SCAN+rVV10 single point, 409 runs: from 23 s (60 atoms, 64 k-points) to 5.3 min (120 atoms, 32 k-points) on 16 vCPUs, summing to 9.1 h.", "r²SCAN DFPT permittivity and Born charges with their ground state (60 atoms, 40 k-points, further k-points of its own for the field's response): 54 s on 16 vCPUs (Intel Xeon).", "phonopy, phonon spectrum and thermal properties from given force constants (60 atoms): 31 s on 4 vCPUs (AMD EPYC).", "phonopy, phonon density of states from given force constants (60 atoms): 12 s on 4 vCPUs (AMD EPYC).", "phonopy, phonon dispersion from given force constants (60 atoms): 3 s on 4 vCPUs (AMD EPYC).", "Together these used 145 vCPU-hours."]}}